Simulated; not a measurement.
{"formula": "HgMnGa4S8", "space_group": "P-4", "property": "Bader charges", "method": {"name": "r²SCAN, with Bader's analysis of the density", "program": "our DFT code", "known_error": "In our tests on over 100 crystals, our DFT code's and VASP's mean charges of an element differed by 0.01 e in the median, and by about 0.3 e at most, in perchlorates, where our DFT code's match a calculation with all the electrons."}, "notes": ["Sites are numbered by element in the order of the structure's list, and are given only where an element's atoms differ by 0.05 e or more.", "A Bader charge is not an oxidation state: in a salt it's usually smaller, and in an alloy it also counts how the atoms share the space.", "Our own script averages the atoms' charges, and gives any maximum of the density on a bond between two like atoms of a non-metal or metalloid to those atoms.", "The values leave out spin–orbit coupling.", "The remaining notes are on the crystal's structure and ground state.", "r²SCAN can choose the wrong magnetic order, or give one to a crystal that really has none."], "caution": "The crystal's structure or ground state is in some doubt; see the notes after the results.", "values": {"mean_charges_e": {"Hg": 0.6, "Mn": 1.25, "Ga": 1.32, "S": -0.89}, "charges_of_unlike_sites_e": {"S1": -0.97, "S2": -0.81}, "mean_basin_volumes_Å3": {"Hg": 24.0, "Mn": 14.3, "Ga": 12.5, "S": 28.1}}, "structure": {"cell": {"a": 5.526, "c": 10.262}, "sites": [["Hg", "1a", 0, 0, 0], ["Mn", "1d", 0.5, 0.5, 0.5], ["Ga", "1b", 0, 0, 0.5], ["Ga", "1c", 0.5, 0.5, 0], ["Ga", "2g", 0, 0.5, 0.2524], ["S", "4h", 0.2357, 0.2414, 0.3709], ["S", "4h", 0.2699, 0.271, 0.8617]], "relaxed_in": "r²SCAN", "starting_structure": "a calculated one, made by putting other elements into a structure from the Materials Project or the Crystallography Open Database and relaxing it with the learned potential PET-OMat"}, "ground_state": {"method": "r²SCAN", "program": "our DFT code", "energy_above_hull_meV_per_atom": 1, "magnetic_order": "antiferromagnetic"}, "notes_on_the_results": {"notes": ["The remaining notes are on the crystal's structure and ground state.", "Without a U, the gap in r²SCAN of a compound with moments on an open d shell can be several times too narrow."]}, "run_times": {"this_property": ["Our DFT code, r²SCAN single point with Bader charges (28 atoms, 64 k-points, spin-polarised): 2.5 min on 16 vCPUs (Intel Xeon)."]}}